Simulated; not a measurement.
{"formula": "C6H6CuN5", "space_group": "Pmmn", "property": "lattice thermal conductivity", "of": {"temperature_K": 600}, "method": {"name": "the phonons' Boltzmann equation by relaxation times, with three-phonon and isotope scattering, and wave-like tunnelling between branches, on forces from r²SCAN+rVV10", "program": "The DFT code and phono3py 4.13, with our own scripts for the force constants", "known_error": "In our tests near 300 K, some in PBEsol, crystals that were too anharmonic for this method or had imaginary modes came out at 0.3 to 4 times the measured value."}, "notes": ["Hydrogen's zero-point motion is large, and its effect on the force constants is left out. An element's sites are numbered in the order in which the structure lists them.", "Wavevectors q are in the reciprocal axes of the conventional cell.", "The remaining notes are on the crystal's structure and ground state.", "The gap in r²SCAN+rVV10 is typically 20 to 30% too narrow, by our tests."], "caution": "Some of these results are doubtful; see the notes after them.", "values": {"conductivity_W_per_m_K": null}, "structure": {"origin_choice": 2, "cell": {"a": 7.444, "b": 10.168, "c": 5.455}, "sites": [["Cu", "2a", 0.25, 0.25, 0.1265], ["C", "4e", 0.25, 0.0363, 0.526], ["C", "4e", 0.25, 0.5452, 0.7416], ["C", "4f", 0.5994, 0.25, 0.8174], ["N", "2b", 0.25, 0.75, 0.3016], ["N", "4e", 0.25, 0.1029, 0.3545], ["N", "4f", 0.041, 0.25, 0.913], ["H", "4e", 0.25, 0.0177, 0.9043], ["H", "8g", 0.1303, 0.6073, 0.7431]], "relaxed_in": "r²SCAN+rVV10", "starting_structure": "a measured one from the Crystallography Open Database"}, "ground_state": {"method": "r²SCAN+rVV10", "program": "dft", "energy_above_hull_meV_per_atom": 281, "magnetic_order": "none"}, "notes_on_the_results": {"notes": ["The conductivity isn't settled, since the fitted force constants give imaginary phonons, among them one of 5i cm⁻¹ at q = (1/6, 0, 0) (in the Brillouin zone of Pmmn), moving the atoms mostly along c, with 33% of its kinetic energy on N (13% on N2 and 13% on N3), 33% on C (11% on C1 and 11% on C2) and 32% on Cu, which may be the fit's error or a real instability.", "With the imaginary modes simply left out, phono3py gives 2.2 W/(m K) at 600 K, as a mean over directions, with principal values from 1.1 to 3.4. That is by relaxation times and tunnelling, and without four-phonon scattering. It may be far off, and counts as no value. In our test in DFT, five real crystals with modes of up to 110i cm⁻¹ came out at 0.3 to 1.9 times their measured conductivities.", "In its harmonic spectrum, by frozen waves, a mode at Γ or on the zone's boundary is too soft, beside the calculation's noise, to be sure of its frequency or that it's real.", "The remaining notes are on the crystal's structure and ground state.", "Its volume ends 6% smaller than in the measured structure from which it began. The calculation leaves out thermal and zero-point expansion."]}, "run_times": {"this_property": ["Drawing of randomly displaced supercells: 3 s on 4 vCPUs (Intel Xeon).", "r²SCAN+rVV10 single point, 44 runs: from 8 s (180 atoms, 1 k-point) to 33 s (180 atoms, 6 k-points) on 16 vCPUs (AMD EPYC), summing to 10 min.", "r²SCAN DFPT permittivity and Born charges with their ground state (36 atoms, 24 k-points, further k-points of its own for the field's response): 18 s on 16 vCPUs (AMD EPYC).", "phono3py, harmonic phonons, after a fit of force constants to given forces (36 atoms, 175 q-points): 1.8 min on 16 vCPUs (AMD EPYC).", "phono3py, phonon Boltzmann transport by relaxation times with three-phonon scattering, after a fit of force constants to given forces (36 atoms, 175 q-points): 4.4 min on 16 vCPUs (AMD EPYC).", "Together these used 4.5 vCPU-hours."]}}